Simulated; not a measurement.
{"series": "A molecule breaks one of a surface atom's bonds (the etchant: HF; the proton's relay: H₂O; the surface: Si₀.₅Ge₀.₅(100)-(2×1), with one H on each dimer atom; the site: 1; the atom's end groups at first: F; the kind of bond: one to the solid; the earlier steps' gas: HF)", "what_changes": "the number of earlier steps on that atom, and where an atom has unlike bonds the one that breaks", "about": "These values are gathered from the members' own records, and the series may have further members that aren't given here. A pair of members is compared in the methods that have both. The methods disagree on it if two put it in opposite orders, each by more than any stated margin, and it's otherwise too close to tell if one is within that margin. Signs are counted likewise. A percentage is null where the mean size is within the margin. Agreement between methods doesn't show that they're right.", "quantities": [{"quantity": "the barrier from the lowest earlier minimum on the surface to the saddle, in eV", "methods_and_checks": ["Plane-wave PAW DFT on slabs in the DFT code, with no zero-point terms. A learned potential proposed the structures, r²SCAN+rVV10 converged them, and any other method is a single point on those. Where 17 saddles from the same search were set against experiments, mostly for small molecules on silicon and metals, r²SCAN+rVV10's energy from the gas was off by 0.38 eV on average (70% of their mean size), and too low in 16. Against seven measured activation energies of eliminations from silanes, halodisilanes and germanes in the gas, r²SCAN+rVV10 with zero-point terms was off by 0.18 eV on average (8%), and missed our mark on the changes between like reactions (0.28 eV off, or about 100% of their mean size). On those molecules ωB97M-V (7%) and CCSD(T) (5%) met our marks. The highest step of one atom's removal didn't predict the measured activation energies of eight whole etches of Si and SiO₂, and missed our mark. Three of those, all by halogens or their atoms, had a stage for which no path to a stable product was found, and the other five were off by 0.8 eV on average (about 80%). RPBE has no dispersion term, so can put a state that dispersion binds, as it does a large adsorbed molecule, far too high. The methods' agreement is therefore also counted without it."], "members": [{"member": "0, (*Ge)₂(*SiH)GeF, bond to *Ge (a back bond)", "note": "Its own record lists a doubt.", "r²SCAN+rVV10": 1.57, "HSE06-D3(BJ)": 1.79, "rev-vdW-DF2": 1.53, "RPBE": 1.81, "ωB97M-V": 1.85}, {"member": "0, (*Ge)₂(*SiH)GeF, bond to *SiH (a dimer bond)", "note": "Its own record lists a doubt.", "r²SCAN+rVV10": 1.48, "HSE06-D3(BJ)": 1.57, "rev-vdW-DF2": 1.45, "RPBE": 1.77, "ωB97M-V": 1.67}, {"member": "1, (*Ge)₂GeF₂, bond to *Ge (a back bond)", "note": "Its own record lists a doubt.", "r²SCAN+rVV10": 1.71, "HSE06-D3(BJ)": 1.85, "rev-vdW-DF2": 1.65, "RPBE": 1.64, "ωB97M-V": 1.95}, {"member": "2, (*Ge)GeF₃, bond to *Ge (a back bond)", "note": "Its own record lists a doubt. Earlier steps left its group in a pit, and the value includes the relief of any strain there.", "r²SCAN+rVV10": 1.97, "HSE06-D3(BJ)": 2.28, "rev-vdW-DF2": 2.03, "RPBE": 2.38, "ωB97M-V": 2.46}], "agreement": {"margin": 0.03, "all methods but RPBE": {"on_each_member's_sign": {"agree": 4, "disagree": 0}, "on_each_pair's_order": {"agree": 6, "disagree": 0}}, "all methods": {"on_each_member's_sign": {"agree": 4, "disagree": 0}, "on_each_pair's_order": {"agree": 4, "disagree": 2}}, "HSE06-D3(BJ) against r²SCAN+rVV10": {"on_each_member's_sign": {"agree": 4, "disagree": 0}, "on_each_pair's_order": {"agree": 6, "disagree": 0}, "mean_difference": 0.19, "mean_absolute_difference_as_percent_of_the_mean_size": 11.3, "mean_absolute_difference_in_changes_between_members_as_percent_of_their_mean_size": 46.0}, "rev-vdW-DF2 against r²SCAN+rVV10": {"on_each_member's_sign": {"agree": 4, "disagree": 0}, "on_each_pair's_order": {"agree": 6, "disagree": 0}, "mean_difference": -0.0175, "mean_absolute_difference_as_percent_of_the_mean_size": 2.8, "mean_absolute_difference_in_changes_between_members_as_percent_of_their_mean_size": 23.0}, "ωB97M-V against r²SCAN+rVV10": {"on_each_member's_sign": {"agree": 4, "disagree": 0}, "on_each_pair's_order": {"agree": 6, "disagree": 0}, "mean_difference": 0.3, "mean_absolute_difference_as_percent_of_the_mean_size": 17.8, "mean_absolute_difference_in_changes_between_members_as_percent_of_their_mean_size": 58.4}, "RPBE against r²SCAN+rVV10": {"on_each_member's_sign": {"agree": 4, "disagree": 0}, "on_each_pair's_order": {"agree": 4, "disagree": 2}, "mean_difference": 0.217, "mean_absolute_difference_as_percent_of_the_mean_size": 15.0, "mean_absolute_difference_in_changes_between_members_as_percent_of_their_mean_size": 92.5}}}, {"quantity": "the largest rise on the whole way from the reactants to the products, any desorption included, in eV", "methods_and_checks": ["Plane-wave PAW DFT on slabs in the DFT code, with no zero-point terms. A learned potential proposed the structures, r²SCAN+rVV10 converged them, and any other method is a single point on those. Where 17 saddles from the same search were set against experiments, mostly for small molecules on silicon and metals, r²SCAN+rVV10's energy from the gas was off by 0.38 eV on average (70% of their mean size), and too low in 16. Against seven measured activation energies of eliminations from silanes, halodisilanes and germanes in the gas, r²SCAN+rVV10 with zero-point terms was off by 0.18 eV on average (8%), and missed our mark on the changes between like reactions (0.28 eV off, or about 100% of their mean size). On those molecules ωB97M-V (7%) and CCSD(T) (5%) met our marks. The highest step of one atom's removal didn't predict the measured activation energies of eight whole etches of Si and SiO₂, and missed our mark. Three of those, all by halogens or their atoms, had a stage for which no path to a stable product was found, and the other five were off by 0.8 eV on average (about 80%). RPBE has no dispersion term, so can put a state that dispersion binds, as it does a large adsorbed molecule, far too high. The methods' agreement is therefore also counted without it."], "members": [{"member": "0, (*Ge)₂(*SiH)GeF, bond to *Ge (a back bond)", "note": "Its own record lists a doubt.", "r²SCAN+rVV10": 1.57, "HSE06-D3(BJ)": 1.79, "rev-vdW-DF2": 1.53, "RPBE": 1.81, "ωB97M-V": 1.85}, {"member": "0, (*Ge)₂(*SiH)GeF, bond to *SiH (a dimer bond)", "note": "Its own record lists a doubt.", "r²SCAN+rVV10": 1.48, "HSE06-D3(BJ)": 1.57, "rev-vdW-DF2": 1.45, "RPBE": 1.77, "ωB97M-V": 1.67}, {"member": "1, (*Ge)₂GeF₂, bond to *Ge (a back bond)", "note": "Its own record lists a doubt.", "r²SCAN+rVV10": 1.71, "HSE06-D3(BJ)": 1.85, "rev-vdW-DF2": 1.65, "RPBE": 1.64, "ωB97M-V": 1.95}, {"member": "2, (*Ge)GeF₃, bond to *Ge (a back bond)", "note": "Its own record lists a doubt. Earlier steps left its group in a pit, and the value includes the relief of any strain there.", "r²SCAN+rVV10": 1.97, "HSE06-D3(BJ)": 2.28, "rev-vdW-DF2": 2.03, "RPBE": 2.38, "ωB97M-V": 2.46}], "agreement": {"margin": 0.03, "all methods but RPBE": {"on_each_member's_sign": {"agree": 4, "disagree": 0}, "on_each_pair's_order": {"agree": 6, "disagree": 0}}, "all methods": {"on_each_member's_sign": {"agree": 4, "disagree": 0}, "on_each_pair's_order": {"agree": 4, "disagree": 2}}, "HSE06-D3(BJ) against r²SCAN+rVV10": {"on_each_member's_sign": {"agree": 4, "disagree": 0}, "on_each_pair's_order": {"agree": 6, "disagree": 0}, "mean_difference": 0.19, "mean_absolute_difference_as_percent_of_the_mean_size": 11.3, "mean_absolute_difference_in_changes_between_members_as_percent_of_their_mean_size": 46.0}, "rev-vdW-DF2 against r²SCAN+rVV10": {"on_each_member's_sign": {"agree": 4, "disagree": 0}, "on_each_pair's_order": {"agree": 6, "disagree": 0}, "mean_difference": -0.0175, "mean_absolute_difference_as_percent_of_the_mean_size": 2.8, "mean_absolute_difference_in_changes_between_members_as_percent_of_their_mean_size": 23.0}, "ωB97M-V against r²SCAN+rVV10": {"on_each_member's_sign": {"agree": 4, "disagree": 0}, "on_each_pair's_order": {"agree": 6, "disagree": 0}, "mean_difference": 0.3, "mean_absolute_difference_as_percent_of_the_mean_size": 17.8, "mean_absolute_difference_in_changes_between_members_as_percent_of_their_mean_size": 58.4}, "RPBE against r²SCAN+rVV10": {"on_each_member's_sign": {"agree": 4, "disagree": 0}, "on_each_pair's_order": {"agree": 4, "disagree": 2}, "mean_difference": 0.217, "mean_absolute_difference_as_percent_of_the_mean_size": 15.0, "mean_absolute_difference_in_changes_between_members_as_percent_of_their_mean_size": 92.5}}}, {"quantity": "the saddle's energy from the gas, in eV", "methods_and_checks": ["Plane-wave PAW DFT on slabs in the DFT code, with no zero-point terms. A learned potential proposed the structures, r²SCAN+rVV10 converged them, and any other method is a single point on those. Where 17 saddles from the same search were set against experiments, mostly for small molecules on silicon and metals, r²SCAN+rVV10's energy from the gas was off by 0.38 eV on average (70% of their mean size), and too low in 16. Against seven measured activation energies of eliminations from silanes, halodisilanes and germanes in the gas, r²SCAN+rVV10 with zero-point terms was off by 0.18 eV on average (8%), and missed our mark on the changes between like reactions (0.28 eV off, or about 100% of their mean size). On those molecules ωB97M-V (7%) and CCSD(T) (5%) met our marks. The highest step of one atom's removal didn't predict the measured activation energies of eight whole etches of Si and SiO₂, and missed our mark. Three of those, all by halogens or their atoms, had a stage for which no path to a stable product was found, and the other five were off by 0.8 eV on average (about 80%). RPBE has no dispersion term, so can put a state that dispersion binds, as it does a large adsorbed molecule, far too high. The methods' agreement is therefore also counted without it."], "members": [{"member": "0, (*Ge)₂(*SiH)GeF, bond to *Ge (a back bond)", "note": "Its own record lists a doubt.", "r²SCAN+rVV10": 0.51, "HSE06-D3(BJ)": 0.84, "rev-vdW-DF2": 0.56, "RPBE": 1.39, "ωB97M-V": 0.86}, {"member": "0, (*Ge)₂(*SiH)GeF, bond to *SiH (a dimer bond)", "note": "Its own record lists a doubt.", "r²SCAN+rVV10": 0.48, "HSE06-D3(BJ)": 0.68, "rev-vdW-DF2": 0.54, "RPBE": 1.35, "ωB97M-V": 0.75}, {"member": "1, (*Ge)₂GeF₂, bond to *Ge (a back bond)", "note": "Its own record lists a doubt.", "r²SCAN+rVV10": 0.64, "HSE06-D3(BJ)": 0.96, "rev-vdW-DF2": 0.72, "RPBE": 1.48, "ωB97M-V": 0.97}, {"member": "2, (*Ge)GeF₃, bond to *Ge (a back bond)", "note": "Its own record lists a doubt. Earlier steps left its group in a pit, and the value includes the relief of any strain there.", "r²SCAN+rVV10": 0.95, "HSE06-D3(BJ)": 1.39, "rev-vdW-DF2": 1.12, "RPBE": 2.07, "ωB97M-V": 1.52}], "agreement": {"margin": 0.03, "all methods but RPBE": {"on_each_member's_sign": {"agree": 4, "disagree": 0}, "on_each_pair's_order": {"agree": 5, "disagree": 0, "too_close_to_tell": 1}}, "all methods": {"on_each_member's_sign": {"agree": 4, "disagree": 0}, "on_each_pair's_order": {"agree": 5, "disagree": 0, "too_close_to_tell": 1}}, "HSE06-D3(BJ) against r²SCAN+rVV10": {"on_each_member's_sign": {"agree": 4, "disagree": 0}, "on_each_pair's_order": {"agree": 5, "disagree": 0, "too_close_to_tell": 1}, "mean_difference": 0.323, "mean_absolute_difference_as_percent_of_the_mean_size": 50.0, "mean_absolute_difference_in_changes_between_members_as_percent_of_their_mean_size": 47.4}, "rev-vdW-DF2 against r²SCAN+rVV10": {"on_each_member's_sign": {"agree": 4, "disagree": 0}, "on_each_pair's_order": {"agree": 5, "disagree": 0, "too_close_to_tell": 1}, "mean_difference": 0.09, "mean_absolute_difference_as_percent_of_the_mean_size": 14.0, "mean_absolute_difference_in_changes_between_members_as_percent_of_their_mean_size": 24.7}, "ωB97M-V against r²SCAN+rVV10": {"on_each_member's_sign": {"agree": 4, "disagree": 0}, "on_each_pair's_order": {"agree": 5, "disagree": 0, "too_close_to_tell": 1}, "mean_difference": 0.38, "mean_absolute_difference_as_percent_of_the_mean_size": 58.9, "mean_absolute_difference_in_changes_between_members_as_percent_of_their_mean_size": 59.7}, "RPBE against r²SCAN+rVV10": {"on_each_member's_sign": {"agree": 4, "disagree": 0}, "on_each_pair's_order": {"agree": 5, "disagree": 0, "too_close_to_tell": 1}, "mean_difference": 0.927, "mean_absolute_difference_as_percent_of_the_mean_size": 143.8, "mean_absolute_difference_in_changes_between_members_as_percent_of_their_mean_size": 55.2}}}, {"quantity": "the adsorption energy, in eV", "methods_and_checks": ["Plane-wave PAW DFT on slabs in the DFT code, with no zero-point terms. A learned potential proposed the structures, r²SCAN+rVV10 converged them, and any other method is a single point on those. Where 17 saddles from the same search were set against experiments, mostly for small molecules on silicon and metals, r²SCAN+rVV10's energy from the gas was off by 0.38 eV on average (70% of their mean size), and too low in 16. Against seven measured activation energies of eliminations from silanes, halodisilanes and germanes in the gas, r²SCAN+rVV10 with zero-point terms was off by 0.18 eV on average (8%), and missed our mark on the changes between like reactions (0.28 eV off, or about 100% of their mean size). On those molecules ωB97M-V (7%) and CCSD(T) (5%) met our marks. The highest step of one atom's removal didn't predict the measured activation energies of eight whole etches of Si and SiO₂, and missed our mark. Three of those, all by halogens or their atoms, had a stage for which no path to a stable product was found, and the other five were off by 0.8 eV on average (about 80%). RPBE has no dispersion term, so can put a state that dispersion binds, as it does a large adsorbed molecule, far too high. The methods' agreement is therefore also counted without it."], "members": [{"member": "0, (*Ge)₂(*SiH)GeF, bond to *Ge (a back bond)", "note": "Its own record lists a doubt.", "r²SCAN+rVV10": -1.06, "HSE06-D3(BJ)": -0.95, "rev-vdW-DF2": -0.97, "RPBE": -0.42, "ωB97M-V": -1.0}, {"member": "0, (*Ge)₂(*SiH)GeF, bond to *SiH (a dimer bond)", "note": "Its own record lists a doubt.", "r²SCAN+rVV10": -1.0, "HSE06-D3(BJ)": -0.89, "rev-vdW-DF2": -0.91, "RPBE": -0.42, "ωB97M-V": -0.92}, {"member": "1, (*Ge)₂GeF₂, bond to *Ge (a back bond)", "note": "Its own record lists a doubt.", "r²SCAN+rVV10": -1.06, "HSE06-D3(BJ)": -0.89, "rev-vdW-DF2": -0.92, "RPBE": -0.16, "ωB97M-V": -0.98}, {"member": "2, (*Ge)GeF₃, bond to *Ge (a back bond)", "note": "Its own record lists a doubt. Earlier steps left its group in a pit, and the value includes the relief of any strain there.", "r²SCAN+rVV10": -1.02, "HSE06-D3(BJ)": -0.89, "rev-vdW-DF2": -0.91, "RPBE": -0.31, "ωB97M-V": -0.93}], "agreement": {"margin": 0.03, "all methods but RPBE": {"on_each_member's_sign": {"agree": 4, "disagree": 0}, "on_each_pair's_order": {"agree": 2, "disagree": 0, "too_close_to_tell": 4}}, "all methods": {"on_each_member's_sign": {"agree": 4, "disagree": 0}, "on_each_pair's_order": {"agree": 1, "disagree": 2, "too_close_to_tell": 3}}, "HSE06-D3(BJ) against r²SCAN+rVV10": {"on_each_member's_sign": {"agree": 4, "disagree": 0}, "on_each_pair's_order": {"agree": 2, "disagree": 0, "too_close_to_tell": 4}, "mean_difference": 0.13, "mean_absolute_difference_as_percent_of_the_mean_size": 12.6, "mean_absolute_difference_in_changes_between_members_as_percent_of_their_mean_size": 90.9}, "rev-vdW-DF2 against r²SCAN+rVV10": {"on_each_member's_sign": {"agree": 4, "disagree": 0}, "on_each_pair's_order": {"agree": 2, "disagree": 0, "too_close_to_tell": 4}, "mean_difference": 0.108, "mean_absolute_difference_as_percent_of_the_mean_size": 10.4, "mean_absolute_difference_in_changes_between_members_as_percent_of_their_mean_size": 77.3}, "ωB97M-V against r²SCAN+rVV10": {"on_each_member's_sign": {"agree": 4, "disagree": 0}, "on_each_pair's_order": {"agree": 4, "disagree": 0, "too_close_to_tell": 2}, "mean_difference": 0.0775, "mean_absolute_difference_as_percent_of_the_mean_size": 7.5, "mean_absolute_difference_in_changes_between_members_as_percent_of_their_mean_size": 40.9}, "RPBE against r²SCAN+rVV10": {"on_each_member's_sign": {"agree": 4, "disagree": 0}, "on_each_pair's_order": {"agree": 1, "disagree": 2, "too_close_to_tell": 3}, "mean_difference": 0.708, "mean_absolute_difference_as_percent_of_the_mean_size": 68.4, "mean_absolute_difference_in_changes_between_members_as_percent_of_their_mean_size": 468.2}}}, {"quantity": "the reaction energy, in eV", "methods_and_checks": ["Plane-wave PAW DFT on slabs in the DFT code, with no zero-point terms. A learned potential proposed the structures, r²SCAN+rVV10 converged them, and any other method is a single point on those. Where 17 saddles from the same search were set against experiments, mostly for small molecules on silicon and metals, r²SCAN+rVV10's energy from the gas was off by 0.38 eV on average (70% of their mean size), and too low in 16. Against seven measured activation energies of eliminations from silanes, halodisilanes and germanes in the gas, r²SCAN+rVV10 with zero-point terms was off by 0.18 eV on average (8%), and missed our mark on the changes between like reactions (0.28 eV off, or about 100% of their mean size). On those molecules ωB97M-V (7%) and CCSD(T) (5%) met our marks. The highest step of one atom's removal didn't predict the measured activation energies of eight whole etches of Si and SiO₂, and missed our mark. Three of those, all by halogens or their atoms, had a stage for which no path to a stable product was found, and the other five were off by 0.8 eV on average (about 80%). RPBE has no dispersion term, so can put a state that dispersion binds, as it does a large adsorbed molecule, far too high. The methods' agreement is therefore also counted without it."], "members": [{"member": "0, (*Ge)₂(*SiH)GeF, bond to *Ge (a back bond)", "note": "Its own record lists a doubt.", "r²SCAN+rVV10": -0.07, "HSE06-D3(BJ)": 0.16, "rev-vdW-DF2": 0.02, "RPBE": 0.35, "ωB97M-V": -0.02}, {"member": "0, (*Ge)₂(*SiH)GeF, bond to *SiH (a dimer bond)", "note": "Its own record lists a doubt.", "r²SCAN+rVV10": -0.82, "HSE06-D3(BJ)": -0.62, "rev-vdW-DF2": -0.69, "RPBE": -0.28, "ωB97M-V": -0.85}, {"member": "1, (*Ge)₂GeF₂, bond to *Ge (a back bond)", "note": "Its own record lists a doubt.", "r²SCAN+rVV10": -0.13, "HSE06-D3(BJ)": 0.09, "rev-vdW-DF2": 0.02, "RPBE": 0.33, "ωB97M-V": -0.11}, {"member": "2, (*Ge)GeF₃, bond to *Ge (a back bond)", "note": "Its own record lists a doubt. Earlier steps left its group in a pit, and the value includes the relief of any strain there.", "r²SCAN+rVV10": 0.39, "HSE06-D3(BJ)": 0.53, "rev-vdW-DF2": 0.52, "RPBE": -0.06, "ωB97M-V": 0.42}], "agreement": {"margin": 0.03, "all methods but RPBE": {"on_each_member's_sign": {"agree": 2, "disagree": 2}, "on_each_pair's_order": {"agree": 5, "disagree": 0, "too_close_to_tell": 1}}, "all methods": {"on_each_member's_sign": {"agree": 1, "disagree": 3}, "on_each_pair's_order": {"agree": 3, "disagree": 2, "too_close_to_tell": 1}}, "HSE06-D3(BJ) against r²SCAN+rVV10": {"on_each_member's_sign": {"agree": 2, "disagree": 2}, "on_each_pair's_order": {"agree": 6, "disagree": 0}, "mean_difference": 0.198, "mean_absolute_difference_as_percent_of_the_mean_size": 56.0, "mean_absolute_difference_in_changes_between_members_as_percent_of_their_mean_size": 7.9}, "rev-vdW-DF2 against r²SCAN+rVV10": {"on_each_member's_sign": {"agree": 2, "disagree": 0, "too_close_to_tell": 2}, "on_each_pair's_order": {"agree": 5, "disagree": 0, "too_close_to_tell": 1}, "mean_difference": 0.125, "mean_absolute_difference_as_percent_of_the_mean_size": 35.5, "mean_absolute_difference_in_changes_between_members_as_percent_of_their_mean_size": 4.9}, "ωB97M-V against r²SCAN+rVV10": {"on_each_member's_sign": {"agree": 3, "disagree": 0, "too_close_to_tell": 1}, "on_each_pair's_order": {"agree": 6, "disagree": 0}, "mean_difference": 0.0175, "mean_absolute_difference_as_percent_of_the_mean_size": 9.2, "mean_absolute_difference_in_changes_between_members_as_percent_of_their_mean_size": 6.8}, "RPBE against r²SCAN+rVV10": {"on_each_member's_sign": {"agree": 1, "disagree": 3}, "on_each_pair's_order": {"agree": 3, "disagree": 2, "too_close_to_tell": 1}, "mean_difference": 0.242, "mean_absolute_difference_as_percent_of_the_mean_size": 132.6, "mean_absolute_difference_in_changes_between_members_as_percent_of_their_mean_size": 81.6}}}]}